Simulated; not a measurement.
{"formula": "ScTi3As2", "space_group": "I4mm", "property": "relaxed structure and formation energy", "method": {"name": "r²SCAN", "program": "dft", "known_error": "On compounds other than oxides and halides in our tests, it missed measured formation enthalpies by 0.06 eV per atom and volumes by 1.6% on average. Its competing phases and elements may have used any of our builds. Put on one zero, their energies agreed within 0.13 meV per atom in nine of ten, but about one magnetic run in fifty ended in another state."}, "notes": ["A learned potential took the relaxation's first steps, and DFT finished it. No distortion of lower symmetry was looked for, except any that an order of spins or orbitals brings, so the crystal may be unstable against one.", "The hull is built from a list of measured and predicted phases of these elements, in the same method. Most of those were relaxed by a learned potential and then loosely by DFT, which in a few left the potential's cell as it was.", "In our tests the cohesive energies of 22 transition metals missed by 0.4 eV per atom on average, and a compound carries its elements' errors in proportion.", "The states at the Fermi level are averaged over about 0.1 eV.", "A label such as Ti1 counts that element's sites, in the structure's order.", "The formation energy is relative to hcp Sc (ferromagnetic in r²SCAN, unlike the real metal; the moments lower that metal by about 40 meV per Sc atom), ω-Ti (lower in r²SCAN than its usual form) and black As (not its usual form).", "Our list of phases has no other structure of this formula, so none was compared."], "caution": "Some of these results are doubtful; see the notes after them.", "values": {"formation_energy_eV_per_atom": -1.015, "energy_above_hull_meV_per_atom": 14, "cohesive_energy_eV_per_atom": 4.99, "band_gap_eV": 0.0, "states_at_fermi_level_per_eV_per_atom": 0.57, "unenhanced_sommerfeld_coefficient_mJ_per_K2_per_mol_of_atoms": 1.35, "density_g_per_cm3": 5.55, "volume_Å3_per_atom": 16.88, "magnetic_order": "antiferromagnetic", "kind_of_order_is_decided_in_this_method": true, "net_moment_μB_per_formula_unit": 0.0, "dimensions_of_bonding": 3, "is_polar": true, "nearest_neighbours_Å": {"Ti–Ti": 2.65, "Sc–As": 2.67, "Ti–As": 2.68}, "neighbours": {"Sc": "5 As (1 at 2.67 and 4 at 2.73 Å) and 8 Ti (4 at 3.22 and 4 at 3.38 Å)", "Ti1": "5 As (4 at 2.71 and 1 at 2.75 Å), 4 Ti at 3.12 Å and 4 Sc at 3.38 Å", "Ti2": "6 Ti (4 at 2.65 and 2 at 3.12 Å), 4 As (2 at 2.68 and 2 at 2.73 Å) and 2 Sc at 3.22 Å", "As1": "4 Sc at 2.73 Å and 5 Ti (4 at 2.73 and 1 at 2.75 Å)", "As2": "1 Sc at 2.67 Å and 8 Ti (4 at 2.68 and 4 at 2.71 Å)"}, "shortest_distances_of_other_pairs_Å": {"Sc–Sc": 3.75}, "lowest_mixture_of_other_formulas": [{"formula": "Ti2As", "space_group": "Pnma", "share_of_atoms": 0.5, "formation_energy_eV_per_atom": -0.938, "structure_is_from": "OQMD"}, {"formula": "ScTiAs", "space_group": "P4/nmm", "share_of_atoms": 0.5, "formation_energy_eV_per_atom": -1.121, "structure_is_from": "Alexandria"}], "energy_above_that_mixture_meV_per_atom": 14}, "structure": {"cell": {"a": 3.746, "c": 14.437}, "sites": [["Sc", "2a", 0, 0, 0], ["Ti", "2a", 0, 0, 0.3543], ["Ti", "4b", 0, 0.5, 0.1817], ["As", "2a", 0, 0, 0.5445], ["As", "2a", 0, 0, 0.8148]], "relaxed_in": "r²SCAN", "before_relaxation": {"source": "a calculated one, made by putting other elements into a structure from the Materials Project or the Crystallography Open Database and relaxing it with the learned potential PET-OMat", "space_group": "I4mm", "cell": {"a": 3.75, "c": 14.548}, "sites": [["Sc", "2a", 0, 0, 0], ["Ti", "2a", 0, 0, 0.3552], ["Ti", "4b", 0, 0.5, 0.1815], ["As", "2a", 0, 0, 0.5455], ["As", "2a", 0, 0, 0.8146]]}}, "notes_on_the_results": {"notes": ["Through its 5 As, Sc shares edges with 4 Sc and 8 Ti, and corners with 4 Sc (Sc–As–Sc 153°) and 12 Ti. Through its 5 As, Ti1 shares edges with 4 Sc and 8 Ti, and corners with 16 Ti (Ti–As–Ti 129 to 156°). Through its 4 As, Ti2 shares edges with 2 Sc and 8 Ti, and corners with 6 Sc and 6 Ti (Ti–As–Ti 129 to 137°).", "Only some starts reach its moments, and DFT often gives such a metal moments that the real one lacks, so this one's may not be real.", "In its magnetic order, a distortion shifts atoms by up to 0.01 Å, which is averaged out in the structure that is given."]}, "run_times": {"relaxation_and_ground_state": ["The learned potential PET-MAD, first guess at the structure, which DFT may not use (6 atoms): 17 s on 4 vCPUs (Intel Xeon).", "r²SCAN single point, 21 runs: from 10 s (6 atoms, 576 k-points, light settings) to 3.4 min (24 atoms, 144 k-points, spin-polarised, light settings) on 4 vCPUs, summing to 17 min.", "r²SCAN single point (24 atoms, 294 k-points, spin-polarised): 78 s on 16 vCPUs (AMD EPYC).", "r²SCAN relaxation, 4 runs (6 atoms, 400 k-points, spin-polarised, 4 steps): 15 to 56 s each on 4 vCPUs, summing to 2.2 min.", "r²SCAN relaxation (24 atoms, 96 k-points, spin-polarised, 5 steps): 8 s on one H100 GPU.", "r²SCAN single point with band energies (24 atoms, 294 k-points, bands at 168 k-points, spin-polarised): 2.5 min on 16 vCPUs (AMD EPYC).", "Together these used 2.3 vCPU-hours and 8 s of an H100."]}}